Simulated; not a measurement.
{"formula": "MnNi12Sn3", "space_group": "P4/mmm", "property": "magnetocrystalline anisotropy and orbital moments", "method": {"name": "r²SCAN with spin–orbit coupling, in the projected form, by second variation, summed by tetrahedra", "program": "dft", "known_error": "On 20 ferromagnetic metals in our tests, given their measured structures and orders, it had the measured easy direction for 16 and the anisotropy constant within a factor of two for 10, but another order can reverse its sign. r²SCAN has no unique form for spins that can tilt. On 60 random magnets with small cells, in the DFT code but with smearing, older PAW data and coarser k-meshes, the spin–orbit part in its multicollinear form, which we trust less, differed from the projected form's by a median of 21%, and had the other sign for 6. In the projected form, second variation came within 10% of self-consistent runs for 56 of the 58 of those that had both."}, "notes": ["These values belong to the calculated collinear order, which may well not be the real one, and another order would have others.", "The anisotropy is for 0 K, and includes the dipolar energy. We haven't tested the orbital moments against measurements.", "An element's sites are numbered as they come in the structure.", "The remaining notes are on the crystal's structure and ground state.", "r²SCAN can give a metal moments that are too large, or that the real one lacks, and can choose the wrong order."], "caution": "Some of these results are doubtful; see the notes after them.", "structure": {"cell": {"a": 3.665, "c": 14.566}, "sites": [["Mn", "1a", 0, 0, 0], ["Ni", "1c", 0.5, 0.5, 0], ["Ni", "1d", 0.5, 0.5, 0.5], ["Ni", "2h", 0.5, 0.5, 0.2466], ["Ni", "4i", 0, 0.5, 0.1165], ["Ni", "4i", 0, 0.5, 0.3722], ["Sn", "1b", 0, 0, 0.5], ["Sn", "2g", 0, 0, 0.2439]], "relaxed_in": "r²SCAN", "starting_structure": "a calculated one from the Alexandria database"}, "values": {"anisotropy_constant_MJ_per_m3": -0.045, "anisotropy_energy_meV_per_magnetic_atom": -0.0092, "easy_plane_at_right_angles_to": "c", "direction_is_clear_of_the_k_point_error": false, "spin_magnetisation_T": 0.41, "orbital_moments_μB": {"spins along c": {"Mn": 0.014, "Ni1": 0.039, "Ni2": 0.001, "Ni3": 0.006, "Ni4": 0.033, "Ni5": 0.01}, "spins along a": {"Mn": 0.016, "Ni1": 0.039, "Ni2": 0.008, "Ni3": 0.017, "Ni4": 0.028, "Ni5": 0.006}}}, "ground_state": {"method": "r²SCAN", "program": "dft", "energy_above_hull_meV_per_atom": 19, "magnetic_order": "ferromagnetic", "kind_of_order_is_decided_in_this_method": false}, "notes_on_the_results": {"notes": ["Spin–orbit coupling is added to the collinear state by second variation. In r²SCAN the spin moments within atomic spheres are Mn 3.60, Ni1 0.72, Ni2 0.08, Ni3 0.20, Ni4 0.54, Ni5 0.10 μB. The magnetic atoms are taken to be those of Mn, Ni1 and Ni4.", "The spins come out lying in the plane at right angles to c. Along c they cost 0.0092 meV per magnetic atom more, so K = −0.045 MJ/m³, to within about 0.030 from the k-points and how they are summed. K is too near its error, so which direction is easier isn't settled.", "In meV per magnetic atom, the energy along a less that along c is made of +0.0116 from spin–orbit coupling in second variation with smearing, +0.0023 from removing the smearing and −0.0230 from the dipolar fields between the atoms (without a sample's shape). Half the change in each element's spin–orbit energy is Mn +0.0112, Ni +0.0085, Sn −0.0035. That splits what two elements cause together equally between them, and would add up to the first part if second order were exact. Here the shares add up to +0.0161, which is far from it, so they are at best a rough guide to which element causes the anisotropy.", "Orbital moments are means over a site's atoms, projected on orthogonalised (Löwdin) atomic orbitals, in second variation, and positive where parallel to the atom's spin.", "The anisotropy field 2|K|/M would be 0.277 T, but no field, magnetic hardness or energy product is given as a value, since K's sign isn't settled.", "The dipolar part is summed over the spin density of the run without spin–orbit coupling. It leaves out each atom's field on itself, taking an atom to be all the points that lie nearest to it.", "In its projected form, r²SCAN sees the spin density only along the direction that is being tested, so a tilt of the spins away from that direction has no exchange field.", "The finest k-mesh has 1,600 points. The directions' energies are summed on it by tetrahedra, which have no smearing but converge more slowly with the k-mesh. The density, the spin and orbital moments and the elements' shares have a Gaussian smearing of 0.1 eV. The PAW data and the cutoff, of 528 eV, are the defaults of the DFT code.", "The remaining notes are on the crystal's structure and ground state.", "The magnetic order is undecided, since the lowest states are too close to rank with confidence."]}, "run_times": {"this_property": ["r²SCAN single point (16 atoms, 200 k-points, spin-polarised): 23 s on 8 vCPUs (Intel Xeon).", "NumPy and SciPy, dipolar sum over the spin density: 6 s on 8 vCPUs (Intel Xeon).", "r²SCAN single point with force-theorem magnetic anisotropy, continued from the converged state (16 atoms, 200 k-points, 1,600-point k-mesh for the non-self-consistent bands, spin-polarised): 3.9 min on 8 vCPUs (Intel Xeon).", "Together these used 35 vCPU-minutes."]}}